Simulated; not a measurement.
{"material": "amorphous Al₀.₉Ba₀.₁O₁.₀₅N₀.₂₆ on GaN", "family": "amorphous insulators on GaN and silicon carbide", "design": {"channel": "GaN", "host": "Al", "guest": "Ba", "share": 0.1, "nitrogen": 0.2}, "what": "one periodic stack of amorphous Al₀.₉Ba₀.₁O₁.₀₅N₀.₂₆ and GaN(0001), with two interfaces", "formula": "Al51Ba6Ga120H18N137O66", "method": "Quenched from the melt with the learned potential PET-MAD, and partly relaxed in r²SCAN with the channel's inner planes held. The barriers use this stack's line-up, HSE06 edges for the channel, and dielectric-dependent PBE0 edges for the vibrating glass. The channel is two mirrored halves, whose backs are capped with hydrogen and face each other across a gap.", "check_against_measurements": {"summary": "Barriers for holes were compared with 18 photoemission values from three groups, mostly of simple oxides on GaN. A change of insulator within one group's values was 0.63 eV off, against 1.03 eV for predicting no change, but among the metal oxides alone it was hardly better than predicting no change. Barriers for electrons failed the same check (1.6 eV off, no better than no change), and oxynitrides, the interface's own dipole and the other properties are unchecked.", "properties": {"barrier for holes": {"bar": "missed, with an error in a change of 0.63 eV, where 0.5 was allowed and predicting no change gives 1.03", "least_change_taken_as_resolved": "0.65 eV"}}, "failed": {"barrier for electrons": "an error in a change of 1.63 eV, against a bar of 0.50 and 1.60 for predicting no change"}}, "known_limit": "Against 12 measured cases on GaN and SiC, ten of this method's conduction edges were within about 0.8 eV, as often high as low. MgO's was about 3 eV too low, and that of an oxide of Al and Ti 1.5 eV too high. So a change in the barrier for electrons between insulators was no better than predicting none.", "caveats": ["By our own rule, a cell is partly crystallised if its cations' strongest Bragg peak is over half a perfect crystal's. Glassy ones have 0.15 to 0.4 of it, and some lie between.", "The hybrid's gaps of these glasses can miss those of real films by about 2 eV either way. Silica's is 9.9 eV against a measured 8.9 (Afanas'ev and Stesmans, 2000), and MgO's barriers on GaN are 2.3 eV for holes and 0.1 for electrons, against a measured 1.2 and 2.8 (Supardan and colleagues, 2019)."], "against_photoemission": "This very pair wasn't compared. In the check's Al₂O₃ on GaN, the insulator's conduction edge over the channel's valence edge is 0.13 eV above the median of 3 series of measurements (whose values span 0.8 eV), and the barrier for holes is within 0.1 eV of the median of 2 series of measurements (whose values span 0.8 eV). Nitrogen moves the valence edge, and this design may miss by another amount.", "quench_ps": 13.8, "partly_crystallised": false, "strongest_bragg_peak_of_the_cations": 0.202, "barriers_ev": {"electrons": 2.093, "holes": 0.168}, "r2scan_gap_at_one_k_point_ev": 1.242, "largest_force_left_ev_angstrom": 0.048, "structure_from_learned_potential": {"lattice_angstrom": [[9.567, 5.524, 0.0], [-9.567, 5.524, 0.0], [0.0, 0.0, 48.163]], "sites_fractional": [["Ga", 0.014, 0.5116, 0.5811], ["Ga", 0.1773, 0.8436, 0.5836], ["Ga", 0.9996, 0.0053, 0.5836], ["Ga", 0.1665, 0.3357, 0.5817], ["Ga", 0.3449, 0.6776, 0.583], ["Ga", 0.3384, 0.1725, 0.5822], ["Ga", 0.5002, 0.5018, 0.5831], ["Ga", 0.6693, 0.8365, 0.5852], ["Ga", 0.5081, 0.0138, 0.5832], ["Ga", 0.6744, 0.3433, 0.5805], ["Ga", 0.8365, 0.6766, 0.5803], ["Ga", 0.8309, 0.171, 0.5855], ["N", 0.1779, 0.6783, 0.5689], ["N", 0.3389, 0.0067, 0.5688], ["N", 0.1675, 0.1687, 0.5693], ["N", 0.3336, 0.5038, 0.5694], ["N", 0.5095, 0.8449, 0.5694], ["N", 0.5064, 0.34, 0.5685], ["N", 0.6668, 0.6702, 0.5693], ["N", 0.8332, 0.0038, 0.5701], ["N", 0.6729, 0.1773, 0.5687], ["N", 0.8429, 0.5102, 0.5696], ["N", 0.0082, 0.8421, 0.5704], ["N", 0.0014, 0.3383, 0.5699], ["Ga", 0.1691, 0.6689, 0.5285], ["Ga", 0.3344, 0.0006, 0.5287], ["Ga", 0.1665, 0.1664, 0.5287], ["Ga", 0.3333, 0.5006, 0.5288], ["Ga", 0.5019, 0.8352, 0.5291], ["Ga", 0.5006, 0.3342, 0.5283], ["Ga", 0.6657, 0.6674, 0.5287], ["Ga", 0.8325, 0.0001, 0.5295], ["Ga", 0.6676, 0.1672, 0.5286], ["Ga", 0.8346, 0.5011, 0.5283], ["Ga", 0.0023, 0.8356, 0.5289], ["Ga", 0.9994, 0.3329, 0.529], ["N", 0.0, 0.5, 0.5153], ["N", 0.1667, 0.8333, 0.5153], ["N", 0.0, 0.0, 0.5153], ["N", 0.1667, 0.3333, 0.5153], ["N", 0.3333, 0.6667, 0.5153], ["N", 0.3333, 0.1667, 0.5153], ["N", 0.5, 0.5, 0.5153], ["N", 0.6667, 0.8333, 0.5153], ["N", 0.5, 0.0, 0.5153], ["N", 0.6667, 0.3333, 0.5153], ["N", 0.8333, 0.6667, 0.5153], ["N", 0.8333, 0.1667, 0.5153], ["Ga", 0.0, 0.5, 0.4747], ["Ga", 0.1667, 0.8333, 0.4747], ["Ga", 0.0, 0.0, 0.4747], ["Ga", 0.1667, 0.3333, 0.4747], ["Ga", 0.3333, 0.6667, 0.4747], ["Ga", 0.3333, 0.1667, 0.4747], ["Ga", 0.5, 0.5, 0.4747], ["Ga", 0.6667, 0.8333, 0.4747], ["Ga", 0.5, 0.0, 0.4747], ["Ga", 0.6667, 0.3333, 0.4747], ["Ga", 0.8333, 0.6667, 0.4747], ["Ga", 0.8333, 0.1667, 0.4747], ["N", 0.1667, 0.6667, 0.4614], ["N", 0.3333, 1.0, 0.4614], ["N", 0.1667, 0.1667, 0.4614], ["N", 0.3333, 0.5, 0.4614], ["N", 0.5, 0.8333, 0.4614], ["N", 0.5, 0.3333, 0.4614], ["N", 0.6667, 0.6667, 0.4614], ["N", 0.8333, 1.0, 0.4614], ["N", 0.6667, 0.1667, 0.4614], ["N", 0.8333, 0.5, 0.4614], ["N", 0.0, 0.8333, 0.4614], ["N", 1.0, 0.3333, 0.4614], ["Ga", 0.1667, 0.6667, 0.4208], ["Ga", 0.3333, 1.0, 0.4208], ["Ga", 0.1667, 0.1667, 0.4208], ["Ga", 0.3333, 0.5, 0.4208], ["Ga", 0.5, 0.8333, 0.4208], ["Ga", 0.5, 0.3333, 0.4208], ["Ga", 0.6667, 0.6667, 0.4208], ["Ga", 0.8333, 1.0, 0.4208], ["Ga", 0.6667, 0.1667, 0.4208], ["Ga", 0.8333, 0.5, 0.4208], ["Ga", 0.0, 0.8333, 0.4208], ["Ga", 1.0, 0.3333, 0.4208], ["N", 0.0, 0.5, 0.4075], ["N", 0.1667, 0.8333, 0.4075], ["N", 0.0, 0.0, 0.4075], ["N", 0.1667, 0.3333, 0.4075], ["N", 0.3333, 0.6667, 0.4075], ["N", 0.3333, 0.1667, 0.4075], ["N", 0.5, 0.5, 0.4075], ["N", 0.6667, 0.8333, 0.4075], ["N", 0.5, 0.0, 0.4075], ["N", 0.6667, 0.3333, 0.4075], ["N", 0.8333, 0.6667, 0.4075], ["N", 0.8333, 0.1667, 0.4075], ["Ga", 0.0, 0.5, 0.3669], ["Ga", 0.1667, 0.8333, 0.3669], ["Ga", 0.0, 0.0, 0.3669], ["Ga", 0.1667, 0.3333, 0.3669], ["Ga", 0.3333, 0.6667, 0.3669], ["Ga", 0.3333, 0.1667, 0.3669], ["Ga", 0.5, 0.5, 0.3669], ["Ga", 0.6667, 0.8333, 0.3669], ["Ga", 0.5, 0.0, 0.3669], ["Ga", 0.6667, 0.3333, 0.3669], ["Ga", 0.8333, 0.6667, 0.3669], ["Ga", 0.8333, 0.1667, 0.3669], ["N", 0.1667, 0.6667, 0.3536], ["N", 0.3333, 1.0, 0.3536], ["N", 0.1667, 0.1667, 0.3536], ["N", 0.3333, 0.5, 0.3536], ["N", 0.5, 0.8333, 0.3536], ["N", 0.5, 0.3333, 0.3536], ["N", 0.6667, 0.6667, 0.3536], ["N", 0.8333, 1.0, 0.3536], ["N", 0.6667, 0.1667, 0.3536], ["N", 0.8333, 0.5, 0.3536], ["N", 0.0, 0.8333, 0.3536], ["N", 1.0, 0.3333, 0.3536], ["H", 0.3333, 1.0, 0.3324], ["H", 0.1667, 0.1667, 0.3324], ["H", 0.3333, 0.5, 0.3324], ["H", 0.5, 0.8333, 0.3324], ["H", 0.6667, 0.6667, 0.3324], ["H", 0.6667, 0.1667, 0.3324], ["H", 0.8333, 0.5, 0.3324], ["H", 0.0, 0.8333, 0.3324], ["H", 1.0, 0.3333, 0.3324], ["Ga", 0.9948, 0.4922, 0.002], ["Ga", 0.1677, 0.8327, 0.0002], ["Ga", 0.003, 0.0037, 0.0008], ["Ga", 0.1685, 0.3363, 0.999], ["Ga", 0.3261, 0.6583, 0.0], ["Ga", 0.3354, 0.1694, 0.0011], ["Ga", 0.5016, 0.5041, 0.999], ["Ga", 0.6699, 0.8324, 0.9986], ["Ga", 0.4993, 0.0006, 0.9993], ["Ga", 0.6671, 0.334, 0.0007], ["Ga", 0.8372, 0.6668, 0.9997], ["Ga", 0.8359, 0.1662, 0.0025], ["N", 0.1615, 0.6638, 0.0139], ["N", 0.3329, 0.0004, 0.0132], ["N", 0.1683, 0.1684, 0.0136], ["N", 0.3358, 0.4992, 0.0141], ["N", 0.5006, 0.8312, 0.0114], ["N", 0.5025, 0.3367, 0.0132], ["N", 0.6705, 0.6681, 0.0126], ["N", 0.8329, 0.9968, 0.0135], ["N", 0.6658, 0.1661, 0.0131], ["N", 0.8315, 0.4999, 0.0138], ["N", 0.0019, 0.8354, 0.0124], ["N", 0.0021, 0.33, 0.0149], ["Ga", 0.1664, 0.6664, 0.0541], ["Ga", 0.3333, 0.0001, 0.0539], ["Ga", 0.167, 0.1677, 0.054], ["Ga", 0.3337, 0.4996, 0.054], ["Ga", 0.5003, 0.8328, 0.0531], ["Ga", 0.5005, 0.3344, 0.0539], ["Ga", 0.6669, 0.6667, 0.0535], ["Ga", 0.833, 0.9989, 0.0542], ["Ga", 0.6661, 0.1664, 0.054], ["Ga", 0.833, 0.5002, 0.0542], ["Ga", 0.0005, 0.8336, 0.0537], ["Ga", 0.0012, 0.333, 0.0547], ["N", 0.0, 0.5, 0.0672], ["N", 0.1667, 0.8333, 0.0672], ["N", 0.0, 0.0, 0.0672], ["N", 0.1667, 0.3333, 0.0672], ["N", 0.3333, 0.6667, 0.0672], ["N", 0.3333, 0.1667, 0.0672], ["N", 0.5, 0.5, 0.0672], ["N", 0.6667, 0.8333, 0.0672], ["N", 0.5, 0.0, 0.0672], ["N", 0.6667, 0.3333, 0.0672], ["N", 0.8333, 0.6667, 0.0672], ["N", 0.8333, 0.1667, 0.0672], ["Ga", 0.0, 0.5, 0.1078], ["Ga", 0.1667, 0.8333, 0.1078], ["Ga", 0.0, 0.0, 0.1078], ["Ga", 0.1667, 0.3333, 0.1078], ["Ga", 0.3333, 0.6667, 0.1078], ["Ga", 0.3333, 0.1667, 0.1078], ["Ga", 0.5, 0.5, 0.1078], ["Ga", 0.6667, 0.8333, 0.1078], ["Ga", 0.5, 0.0, 0.1078], ["Ga", 0.6667, 0.3333, 0.1078], ["Ga", 0.8333, 0.6667, 0.1078], ["Ga", 0.8333, 0.1667, 0.1078], ["N", 0.1667, 0.6667, 0.1211], ["N", 0.3333, 1.0, 0.1211], ["N", 0.1667, 0.1667, 0.1211], ["N", 0.3333, 0.5, 0.1211], ["N", 0.5, 0.8333, 0.1211], ["N", 0.5, 0.3333, 0.1211], ["N", 0.6667, 0.6667, 0.1211], ["N", 0.8333, 1.0, 0.1211], ["N", 0.6667, 0.1667, 0.1211], ["N", 0.8333, 0.5, 0.1211], ["N", 0.0, 0.8333, 0.1211], ["N", 1.0, 0.3333, 0.1211], ["Ga", 0.1667, 0.6667, 0.1618], ["Ga", 0.3333, 1.0, 0.1618], ["Ga", 0.1667, 0.1667, 0.1618], ["Ga", 0.3333, 0.5, 0.1618], ["Ga", 0.5, 0.8333, 0.1618], ["Ga", 0.5, 0.3333, 0.1618], ["Ga", 0.6667, 0.6667, 0.1618], ["Ga", 0.8333, 1.0, 0.1618], ["Ga", 0.6667, 0.1667, 0.1618], ["Ga", 0.8333, 0.5, 0.1618], ["Ga", 0.0, 0.8333, 0.1618], ["Ga", 1.0, 0.3333, 0.1618], ["N", 0.0, 0.5, 0.1751], ["N", 0.1667, 0.8333, 0.1751], ["N", 0.0, 0.0, 0.1751], ["N", 0.1667, 0.3333, 0.1751], ["N", 0.3333, 0.6667, 0.1751], ["N", 0.3333, 0.1667, 0.1751], ["N", 0.5, 0.5, 0.1751], ["N", 0.6667, 0.8333, 0.1751], ["N", 0.5, 0.0, 0.1751], ["N", 0.6667, 0.3333, 0.1751], ["N", 0.8333, 0.6667, 0.1751], ["N", 0.8333, 0.1667, 0.1751], ["Ga", 0.0, 0.5, 0.2157], ["Ga", 0.1667, 0.8333, 0.2157], ["Ga", 0.0, 0.0, 0.2157], ["Ga", 0.1667, 0.3333, 0.2157], ["Ga", 0.3333, 0.6667, 0.2157], ["Ga", 0.3333, 0.1667, 0.2157], ["Ga", 0.5, 0.5, 0.2157], ["Ga", 0.6667, 0.8333, 0.2157], ["Ga", 0.5, 0.0, 0.2157], ["Ga", 0.6667, 0.3333, 0.2157], ["Ga", 0.8333, 0.6667, 0.2157], ["Ga", 0.8333, 0.1667, 0.2157], ["N", 0.1667, 0.6667, 0.229], ["N", 0.3333, 1.0, 0.229], ["N", 0.1667, 0.1667, 0.229], ["N", 0.3333, 0.5, 0.229], ["N", 0.5, 0.8333, 0.229], ["N", 0.5, 0.3333, 0.229], ["N", 0.6667, 0.6667, 0.229], ["N", 0.8333, 1.0, 0.229], ["N", 0.6667, 0.1667, 0.229], ["N", 0.8333, 0.5, 0.229], ["N", 0.0, 0.8333, 0.229], ["N", 1.0, 0.3333, 0.229], ["H", 0.3333, 1.0, 0.2502], ["H", 0.1667, 0.1667, 0.2502], ["H", 0.3333, 0.5, 0.2502], ["H", 0.5, 0.8333, 0.2502], ["H", 0.6667, 0.6667, 0.2502], ["H", 0.6667, 0.1667, 0.2502], ["H", 0.8333, 0.5, 0.2502], ["H", 0.0, 0.8333, 0.2502], ["H", 1.0, 0.3333, 0.2502], ["N", 0.3895, 0.3348, 0.6688], ["Al", 0.1289, 0.6405, 0.7024], ["Al", 0.0356, 0.1037, 0.8917], ["Al", 0.4218, 0.3708, 0.8507], ["O", 0.2805, 0.649, 0.7189], ["O", 0.6873, 0.1521, 0.9204], ["O", 0.2351, 0.4916, 0.9149], ["O", 0.8795, 0.4828, 0.8283], ["Al", 0.9733, 0.5078, 0.8974], ["Al", 0.2056, 0.6958, 0.6358], ["O", 0.843, 0.6839, 0.6199], ["O", 0.0674, 0.6185, 0.9249], ["N", 0.6025, 0.4013, 0.7679], ["O", 0.5244, 0.8852, 0.7233], ["Ba", 0.9858, 0.6226, 0.7743], ["Al", 0.2987, 0.3088, 0.635], ["N", 0.2855, 0.2275, 0.7615], ["O", 0.1588, 0.6713, 0.8177], ["N", 0.2903, 0.6324, 0.9615], ["Ba", 0.7518, 0.0245, 0.6945], ["O", 0.012, 0.1696, 0.6709], ["O", 0.6566, 0.3216, 0.9608], ["Ba", 0.0142, 0.0202, 0.7622], ["O", 0.6098, 0.9549, 0.7886], ["Al", 0.1388, 0.9367, 0.6945], ["O", 0.3905, 0.9513, 0.8226], ["Al", 0.8392, 0.1987, 0.8961], ["O", 0.8249, 0.4945, 0.8832], ["O", 0.0132, 0.0428, 0.9618], ["Al", 0.5373, 0.0607, 0.8036], ["O", 0.8082, 0.7106, 0.8574], ["O", 0.4337, 0.8447, 0.9196], ["Al", 0.4045, 0.4732, 0.6919], ["O", 0.7727, 0.9112, 0.8251], ["Al", 0.4889, 0.9258, 0.7562], ["O", 0.8357, 0.3267, 0.7621], ["Al", 0.7085, 0.5614, 0.8801], ["N", 0.4974, 0.5133, 0.7245], ["O", 0.9946, 0.4615, 0.7105], ["O", 0.9789, 0.8153, 0.9134], ["O", 0.46, 0.9795, 0.9617], ["Ba", 0.1866, 0.0079, 0.8275], ["O", 0.9049, 0.5598, 0.6658], ["O", 0.953, 0.8141, 0.8014], ["Ba", 0.8937, 0.1865, 0.8239], ["O", 0.7039, 0.382, 0.6224], ["Al", 0.0126, 0.7339, 0.9398], ["Al", 0.5359, 0.5034, 0.7877], ["N", 0.3345, 0.7761, 0.7709], ["O", 0.9602, 0.9948, 0.6229], ["O", 0.8488, 0.672, 0.9603], ["Al", 0.5092, 0.0286, 0.925], ["O", 0.8637, 0.8026, 0.6723], ["O", 0.0917, 0.52, 0.8704], ["N", 0.7697, 0.5152, 0.7104], ["O", 0.4175, 0.3829, 0.8136], ["Al", 0.5256, 0.3428, 0.6375], ["Al", 0.9783, 0.3549, 0.7407], ["Al", 0.7363, 0.3608, 0.8488], ["O", 0.36, 0.494, 0.7728], ["O", 0.0771, 0.7574, 0.8628], ["O", 0.9704, 0.1977, 0.7296], ["N", 0.3656, 0.6998, 0.6223], ["Al", 0.4223, 0.2035, 0.6851], ["Al", 0.9772, 0.1643, 0.636], ["O", 0.8795, 0.0654, 0.912], ["Al", 0.6792, 0.2894, 0.7772], ["Al", 0.2662, 0.3175, 0.7921], ["Al", 0.0895, 0.2042, 0.7029], ["Al", 0.1782, 0.1877, 0.9488], ["Al", 0.829, 0.825, 0.6374], ["O", 0.1455, 0.2958, 0.6211], ["O", 0.2932, 0.0263, 0.6741], ["O", 0.6445, 0.6734, 0.8013], ["Al", 0.2836, 0.6113, 0.7552], ["O", 0.9529, 0.4331, 0.9655], ["N", 0.5133, 0.1069, 0.7677], ["N", 0.8289, 0.1794, 0.6243], ["O", 0.3881, 0.0437, 0.9046], ["O", 0.1126, 0.0603, 0.7108], ["Al", 0.51, 0.3457, 0.9476], ["O", 0.483, 0.3269, 0.9129], ["O", 0.7747, 0.2568, 0.6758], ["O", 0.1171, 0.471, 0.7613], ["N", 0.3536, 0.1848, 0.6211], ["N", 0.1794, 0.3487, 0.9596], ["N", 0.517, 0.5182, 0.9586], ["Al", 0.1849, 0.424, 0.8804], ["Al", 0.3518, 0.1762, 0.8977], ["Al", 0.6072, 0.8175, 0.8098], ["O", 0.1853, 0.1541, 0.9131], ["O", 0.5191, 0.8953, 0.6698], ["O", 0.2171, 0.8586, 0.6233], ["Al", 0.8112, 0.7739, 0.8227], ["O", 0.1696, 0.8177, 0.961], ["O", 0.7749, 0.2371, 0.8658], ["Al", 0.837, 0.4182, 0.6914], ["O", 0.4487, 0.7442, 0.8266], ["Ba", 0.3414, 0.7998, 0.8727], ["N", 0.5213, 0.0364, 0.6228], ["O", 0.6792, 0.6314, 0.9094], ["Al", 0.4829, 0.6341, 0.6372], ["O", 0.6608, 0.2348, 0.8145], ["O", 0.3348, 0.1979, 0.8623], ["O", 0.0192, 0.9842, 0.8672], ["O", 0.341, 0.2064, 0.9627], ["O", 0.0321, 0.2513, 0.878], ["O", 0.4449, 0.6277, 0.674], ["N", 0.0614, 0.7639, 0.7085], ["Al", 0.1073, 0.48, 0.9434], ["Al", 0.884, 0.6751, 0.6914], ["Al", 0.8487, 0.0155, 0.9475], ["N", 0.4736, 0.4751, 0.6223], ["Al", 0.613, 0.4462, 0.7288], ["O", 0.9307, 0.3543, 0.9178], ["Al", 0.357, 0.0321, 0.637], ["O", 0.0343, 0.5672, 0.6194], ["O", 0.2295, 0.6994, 0.6717], ["O", 0.4861, 0.2469, 0.7191], ["Al", 0.3251, 0.8034, 0.949], ["Al", 0.688, 0.1994, 0.6421], ["O", 0.2346, 0.3686, 0.7106], ["N", 0.6527, 0.8069, 0.6265], ["Al", 0.0367, 0.6051, 0.8436], ["O", 0.1088, 0.1987, 0.8056], ["Al", 0.4148, 0.7619, 0.6936], ["Al", 0.3301, 0.7768, 0.808], ["Al", 0.3361, 0.3878, 0.7408], ["Al", 0.4388, 0.2117, 0.7549], ["Al", 0.8709, 0.5459, 0.6309], ["Al", 0.6941, 0.6699, 0.944], ["O", 0.7207, 0.8397, 0.9588], ["O", 0.5447, 0.2202, 0.6595], ["O", 0.3331, 0.4516, 0.8637], ["O", 0.6057, 0.424, 0.8557], ["Al", 0.3445, 0.5089, 0.9458], ["Al", 0.7968, 0.2849, 0.947], ["Al", 0.5278, 0.8806, 0.6341], ["Al", 0.9684, 0.814, 0.8776], ["O", 0.8182, 0.1453, 0.9639]]}, "structure_after_r2scan": {"lattice_angstrom": [[9.567, 5.524, 0.0], [-9.567, 5.524, 0.0], [0.0, 0.0, 48.163]], "sites_fractional": [["Ga", 0.0103, 0.5074, 0.581], ["Ga", 0.1747, 0.8392, 0.5836], ["Ga", 0.9958, 0.0002, 0.5837], ["Ga", 0.1627, 0.3307, 0.5819], ["Ga", 0.3409, 0.6721, 0.5829], ["Ga", 0.3347, 0.1672, 0.582], ["Ga", 0.4967, 0.4966, 0.5832], ["Ga", 0.6655, 0.8313, 0.5853], ["Ga", 0.5048, 0.0084, 0.5831], ["Ga", 0.6705, 0.3387, 0.5806], ["Ga", 0.8339, 0.672, 0.5804], ["Ga", 0.8275, 0.167, 0.5853], ["N", 0.1744, 0.6741, 0.5689], ["N", 0.336, 0.002, 0.5687], ["N", 0.1638, 0.1643, 0.5693], ["N", 0.3303, 0.4989, 0.5694], ["N", 0.5062, 0.8398, 0.5694], ["N", 0.5032, 0.3356, 0.5685], ["N", 0.6643, 0.6658, 0.5693], ["N", 0.8302, 0.9995, 0.5701], ["N", 0.6693, 0.1733, 0.5687], ["N", 0.8394, 0.5057, 0.5694], ["N", 0.0055, 0.838, 0.5704], ["N", 0.9988, 0.335, 0.5698], ["Ga", 0.1688, 0.6686, 0.5286], ["Ga", 0.3341, 0.0001, 0.5287], ["Ga", 0.1659, 0.1658, 0.5288], ["Ga", 0.3328, 0.5, 0.5289], ["Ga", 0.5017, 0.8346, 0.5292], ["Ga", 0.5003, 0.3338, 0.5284], ["Ga", 0.6653, 0.6671, 0.5289], ["Ga", 0.8321, 0.9996, 0.5296], ["Ga", 0.6671, 0.1668, 0.5286], ["Ga", 0.8341, 0.5006, 0.5283], ["Ga", 0.002, 0.8353, 0.5291], ["Ga", 0.9993, 0.3326, 0.529], ["N", 0.0, 0.5, 0.5153], ["N", 0.1667, 0.8333, 0.5153], ["N", 0.0, 0.0, 0.5153], ["N", 0.1667, 0.3333, 0.5153], ["N", 0.3333, 0.6667, 0.5153], ["N", 0.3333, 0.1667, 0.5153], ["N", 0.5, 0.5, 0.5153], ["N", 0.6667, 0.8333, 0.5153], ["N", 0.5, 0.0, 0.5153], ["N", 0.6667, 0.3333, 0.5153], ["N", 0.8333, 0.6667, 0.5153], ["N", 0.8333, 0.1667, 0.5153], ["Ga", 0.0, 0.5, 0.4747], ["Ga", 0.1667, 0.8333, 0.4747], ["Ga", 0.0, 0.0, 0.4747], ["Ga", 0.1667, 0.3333, 0.4747], ["Ga", 0.3333, 0.6667, 0.4747], ["Ga", 0.3333, 0.1667, 0.4747], ["Ga", 0.5, 0.5, 0.4747], ["Ga", 0.6667, 0.8333, 0.4747], ["Ga", 0.5, 0.0, 0.4747], ["Ga", 0.6667, 0.3333, 0.4747], ["Ga", 0.8333, 0.6667, 0.4747], ["Ga", 0.8333, 0.1667, 0.4747], ["N", 0.1667, 0.6667, 0.4614], ["N", 0.3333, 1.0, 0.4614], ["N", 0.1667, 0.1667, 0.4614], ["N", 0.3333, 0.5, 0.4614], ["N", 0.5, 0.8333, 0.4614], ["N", 0.5, 0.3333, 0.4614], ["N", 0.6667, 0.6667, 0.4614], ["N", 0.8333, 1.0, 0.4614], ["N", 0.6667, 0.1667, 0.4614], ["N", 0.8333, 0.5, 0.4614], ["N", 0.0, 0.8333, 0.4614], ["N", 1.0, 0.3333, 0.4614], ["Ga", 0.1667, 0.6667, 0.4208], ["Ga", 0.3333, 1.0, 0.4208], ["Ga", 0.1667, 0.1667, 0.4208], ["Ga", 0.3333, 0.5, 0.4208], ["Ga", 0.5, 0.8333, 0.4208], ["Ga", 0.5, 0.3333, 0.4208], ["Ga", 0.6667, 0.6667, 0.4208], ["Ga", 0.8333, 1.0, 0.4208], ["Ga", 0.6667, 0.1667, 0.4208], ["Ga", 0.8333, 0.5, 0.4208], ["Ga", 0.0, 0.8333, 0.4208], ["Ga", 1.0, 0.3333, 0.4208], ["N", 0.0, 0.5, 0.4075], ["N", 0.1667, 0.8333, 0.4075], ["N", 0.0, 0.0, 0.4075], ["N", 0.1667, 0.3333, 0.4075], ["N", 0.3333, 0.6667, 0.4075], ["N", 0.3333, 0.1667, 0.4075], ["N", 0.5, 0.5, 0.4075], ["N", 0.6667, 0.8333, 0.4075], ["N", 0.5, 0.0, 0.4075], ["N", 0.6667, 0.3333, 0.4075], ["N", 0.8333, 0.6667, 0.4075], ["N", 0.8333, 0.1667, 0.4075], ["Ga", 0.0, 0.5, 0.3669], ["Ga", 0.1667, 0.8333, 0.3669], ["Ga", 0.0, 0.0, 0.3669], ["Ga", 0.1667, 0.3333, 0.3669], ["Ga", 0.3333, 0.6667, 0.3669], ["Ga", 0.3333, 0.1667, 0.3669], ["Ga", 0.5, 0.5, 0.3669], ["Ga", 0.6667, 0.8333, 0.3669], ["Ga", 0.5, 0.0, 0.3669], ["Ga", 0.6667, 0.3333, 0.3669], ["Ga", 0.8333, 0.6667, 0.3669], ["Ga", 0.8333, 0.1667, 0.3669], ["N", 0.1667, 0.6667, 0.3536], ["N", 0.3333, 1.0, 0.3536], ["N", 0.1667, 0.1667, 0.3536], ["N", 0.3333, 0.5, 0.3536], ["N", 0.5, 0.8333, 0.3536], ["N", 0.5, 0.3333, 0.3536], ["N", 0.6667, 0.6667, 0.3536], ["N", 0.8333, 1.0, 0.3536], ["N", 0.6667, 0.1667, 0.3536], ["N", 0.8333, 0.5, 0.3536], ["N", 0.0, 0.8333, 0.3536], ["N", 1.0, 0.3333, 0.3536], ["H", 0.3333, 1.0, 0.3324], ["H", 0.1667, 0.1667, 0.3324], ["H", 0.3333, 0.5, 0.3324], ["H", 0.5, 0.8333, 0.3324], ["H", 0.6667, 0.6667, 0.3324], ["H", 0.6667, 0.1667, 0.3324], ["H", 0.8333, 0.5, 0.3324], ["H", 0.0, 0.8333, 0.3324], ["H", 1.0, 0.3333, 0.3324], ["Ga", 0.9922, 0.4896, 0.0016], ["Ga", 0.1647, 0.83, 0.9998], ["Ga", 0.0001, 0.0013, 0.0008], ["Ga", 0.1659, 0.3336, 0.9988], ["Ga", 0.3229, 0.6552, 0.9995], ["Ga", 0.3324, 0.1667, 0.001], ["Ga", 0.4983, 0.5012, 0.9988], ["Ga", 0.6671, 0.8294, 0.9986], ["Ga", 0.4962, 0.9971, 0.999], ["Ga", 0.6643, 0.3316, 0.0002], ["Ga", 0.834, 0.6641, 0.9996], ["Ga", 0.8334, 0.1638, 0.0022], ["N", 0.159, 0.6616, 0.0138], ["N", 0.3303, 0.998, 0.0131], ["N", 0.1658, 0.1659, 0.0137], ["N", 0.3331, 0.4968, 0.014], ["N", 0.4981, 0.8285, 0.0114], ["N", 0.5, 0.3342, 0.0131], ["N", 0.6678, 0.6654, 0.0126], ["N", 0.8304, 0.9945, 0.0136], ["N", 0.6632, 0.1637, 0.0129], ["N", 0.8291, 0.4975, 0.0136], ["N", 0.9993, 0.833, 0.0124], ["N", 0.9997, 0.3278, 0.0149], ["Ga", 0.1659, 0.6661, 0.054], ["Ga", 0.3329, 0.9998, 0.0537], ["Ga", 0.1667, 0.1675, 0.0539], ["Ga", 0.3333, 0.4994, 0.0538], ["Ga", 0.4999, 0.8324, 0.0529], ["Ga", 0.5002, 0.3342, 0.0537], ["Ga", 0.6666, 0.6664, 0.0534], ["Ga", 0.8327, 0.9987, 0.0541], ["Ga", 0.6656, 0.1662, 0.0538], ["Ga", 0.8328, 0.4999, 0.0541], ["Ga", 0.0001, 0.8333, 0.0536], ["Ga", 0.001, 0.3328, 0.0546], ["N", 0.0, 0.5, 0.0672], ["N", 0.1667, 0.8333, 0.0672], ["N", 0.0, 0.0, 0.0672], ["N", 0.1667, 0.3333, 0.0672], ["N", 0.3333, 0.6667, 0.0672], ["N", 0.3333, 0.1667, 0.0672], ["N", 0.5, 0.5, 0.0672], ["N", 0.6667, 0.8333, 0.0672], ["N", 0.5, 0.0, 0.0672], ["N", 0.6667, 0.3333, 0.0672], ["N", 0.8333, 0.6667, 0.0672], ["N", 0.8333, 0.1667, 0.0672], ["Ga", 0.0, 0.5, 0.1078], ["Ga", 0.1667, 0.8333, 0.1078], ["Ga", 0.0, 0.0, 0.1078], ["Ga", 0.1667, 0.3333, 0.1078], ["Ga", 0.3333, 0.6667, 0.1078], ["Ga", 0.3333, 0.1667, 0.1078], ["Ga", 0.5, 0.5, 0.1078], ["Ga", 0.6667, 0.8333, 0.1078], ["Ga", 0.5, 0.0, 0.1078], ["Ga", 0.6667, 0.3333, 0.1078], ["Ga", 0.8333, 0.6667, 0.1078], ["Ga", 0.8333, 0.1667, 0.1078], ["N", 0.1667, 0.6667, 0.1211], ["N", 0.3333, 1.0, 0.1211], ["N", 0.1667, 0.1667, 0.1211], ["N", 0.3333, 0.5, 0.1211], ["N", 0.5, 0.8333, 0.1211], ["N", 0.5, 0.3333, 0.1211], ["N", 0.6667, 0.6667, 0.1211], ["N", 0.8333, 1.0, 0.1211], ["N", 0.6667, 0.1667, 0.1211], ["N", 0.8333, 0.5, 0.1211], ["N", 0.0, 0.8333, 0.1211], ["N", 1.0, 0.3333, 0.1211], ["Ga", 0.1667, 0.6667, 0.1618], ["Ga", 0.3333, 1.0, 0.1618], ["Ga", 0.1667, 0.1667, 0.1618], ["Ga", 0.3333, 0.5, 0.1618], ["Ga", 0.5, 0.8333, 0.1618], ["Ga", 0.5, 0.3333, 0.1618], ["Ga", 0.6667, 0.6667, 0.1618], ["Ga", 0.8333, 1.0, 0.1618], ["Ga", 0.6667, 0.1667, 0.1618], ["Ga", 0.8333, 0.5, 0.1618], ["Ga", 0.0, 0.8333, 0.1618], ["Ga", 1.0, 0.3333, 0.1618], ["N", 0.0, 0.5, 0.1751], ["N", 0.1667, 0.8333, 0.1751], ["N", 0.0, 0.0, 0.1751], ["N", 0.1667, 0.3333, 0.1751], ["N", 0.3333, 0.6667, 0.1751], ["N", 0.3333, 0.1667, 0.1751], ["N", 0.5, 0.5, 0.1751], ["N", 0.6667, 0.8333, 0.1751], ["N", 0.5, 0.0, 0.1751], ["N", 0.6667, 0.3333, 0.1751], ["N", 0.8333, 0.6667, 0.1751], ["N", 0.8333, 0.1667, 0.1751], ["Ga", 0.0, 0.5, 0.2157], ["Ga", 0.1667, 0.8333, 0.2157], ["Ga", 0.0, 0.0, 0.2157], ["Ga", 0.1667, 0.3333, 0.2157], ["Ga", 0.3333, 0.6667, 0.2157], ["Ga", 0.3333, 0.1667, 0.2157], ["Ga", 0.5, 0.5, 0.2157], ["Ga", 0.6667, 0.8333, 0.2157], ["Ga", 0.5, 0.0, 0.2157], ["Ga", 0.6667, 0.3333, 0.2157], ["Ga", 0.8333, 0.6667, 0.2157], ["Ga", 0.8333, 0.1667, 0.2157], ["N", 0.1667, 0.6667, 0.229], ["N", 0.3333, 1.0, 0.229], ["N", 0.1667, 0.1667, 0.229], ["N", 0.3333, 0.5, 0.229], ["N", 0.5, 0.8333, 0.229], ["N", 0.5, 0.3333, 0.229], ["N", 0.6667, 0.6667, 0.229], ["N", 0.8333, 1.0, 0.229], ["N", 0.6667, 0.1667, 0.229], ["N", 0.8333, 0.5, 0.229], ["N", 0.0, 0.8333, 0.229], ["N", 1.0, 0.3333, 0.229], ["H", 0.3333, 1.0, 0.2502], ["H", 0.1667, 0.1667, 0.2502], ["H", 0.3333, 0.5, 0.2502], ["H", 0.5, 0.8333, 0.2502], ["H", 0.6667, 0.6667, 0.2502], ["H", 0.6667, 0.1667, 0.2502], ["H", 0.8333, 0.5, 0.2502], ["H", 0.0, 0.8333, 0.2502], ["H", 1.0, 0.3333, 0.2502], ["N", 0.3817, 0.3221, 0.6685], ["Al", 0.1142, 0.6215, 0.7024], ["Al", 0.0229, 0.0904, 0.8915], ["Al", 0.4052, 0.3529, 0.8503], ["O", 0.2646, 0.6275, 0.7187], ["O", 0.6783, 0.1433, 0.9206], ["O", 0.2251, 0.4829, 0.9145], ["O", 0.8618, 0.4633, 0.8286], ["Al", 0.961, 0.4975, 0.8975], ["Al", 0.1978, 0.6868, 0.6359], ["O", 0.8366, 0.6751, 0.6198], ["O", 0.0575, 0.6089, 0.9249], ["N", 0.585, 0.3811, 0.7679], ["O", 0.5063, 0.865, 0.7233], ["Ba", 0.9644, 0.5985, 0.7745], ["Al", 0.2901, 0.2967, 0.635], ["N", 0.2682, 0.2071, 0.7611], ["O", 0.1396, 0.6496, 0.8176], ["N", 0.2822, 0.625, 0.9613], ["Ba", 0.7345, 0.0058, 0.6958], ["O", 0.9967, 0.1543, 0.671], ["O", 0.6493, 0.3159, 0.9604], ["Ba", 0.9957, 0.9986, 0.7619], ["O", 0.5909, 0.935, 0.7886], ["Al", 0.1295, 0.9205, 0.6949], ["O", 0.3705, 0.9294, 0.8225], ["Al", 0.8292, 0.188, 0.8959], ["O", 0.8097, 0.4794, 0.884], ["O", 0.0065, 0.0373, 0.962], ["Al", 0.5172, 0.0398, 0.8035], ["O", 0.7924, 0.6941, 0.8573], ["O", 0.425, 0.836, 0.9192], ["Al", 0.3916, 0.4573, 0.6921], ["O", 0.7538, 0.8921, 0.8249], ["Al", 0.4712, 0.9052, 0.7563], ["O", 0.8173, 0.3038, 0.7624], ["Al", 0.693, 0.5448, 0.88], ["N", 0.4825, 0.4962, 0.7248], ["O", 0.979, 0.4427, 0.7106], ["O", 0.9682, 0.8046, 0.9132], ["O", 0.4519, 0.9703, 0.9617], ["Ba", 0.1701, 0.9904, 0.8271], ["O", 0.8907, 0.5424, 0.666], ["O", 0.9347, 0.7958, 0.8011], ["Ba", 0.8762, 0.1691, 0.8231], ["O", 0.6954, 0.3729, 0.622], ["Al", 0.0041, 0.7256, 0.9396], ["Al", 0.5178, 0.483, 0.7876], ["N", 0.3177, 0.7544, 0.7708], ["O", 0.9504, 0.9841, 0.6228], ["O", 0.8415, 0.6646, 0.9603], ["Al", 0.5002, 0.0193, 0.9248], ["O", 0.8466, 0.7839, 0.6724], ["O", 0.0774, 0.5065, 0.8706], ["N", 0.7556, 0.4987, 0.7107], ["O", 0.3988, 0.3616, 0.8133], ["Al", 0.5168, 0.3327, 0.6377], ["Al", 0.9608, 0.3351, 0.7408], ["Al", 0.7176, 0.3406, 0.8486], ["O", 0.3414, 0.4727, 0.7726], ["O", 0.0602, 0.7409, 0.8626], ["O", 0.9543, 0.1785, 0.7297], ["N", 0.3573, 0.6894, 0.6222], ["Al", 0.412, 0.1897, 0.6851], ["Al", 0.9675, 0.1538, 0.6362], ["O", 0.868, 0.0535, 0.9121], ["Al", 0.6603, 0.268, 0.7773], ["Al", 0.2476, 0.2965, 0.7917], ["Al", 0.0737, 0.1853, 0.7031], ["Al", 0.1708, 0.181, 0.9486], ["Al", 0.8194, 0.8137, 0.6377], ["O", 0.1372, 0.2845, 0.621], ["O", 0.2827, 0.0124, 0.6742], ["O", 0.6255, 0.6533, 0.8014], ["Al", 0.2667, 0.5896, 0.7551], ["O", 0.9449, 0.4243, 0.9655], ["N", 0.4949, 0.0864, 0.7676], ["N", 0.823, 0.1738, 0.6239], ["O", 0.3766, 0.035, 0.9055], ["O", 0.0946, 0.0398, 0.7104], ["Al", 0.5018, 0.3393, 0.9471], ["O", 0.4689, 0.3187, 0.9126], ["O", 0.7596, 0.2388, 0.6761], ["O", 0.0988, 0.4518, 0.7613], ["N", 0.3464, 0.175, 0.6207], ["N", 0.1726, 0.3422, 0.9594], ["N", 0.5101, 0.512, 0.9584], ["Al", 0.1706, 0.4107, 0.8803], ["Al", 0.3394, 0.1653, 0.8977], ["Al", 0.5881, 0.7975, 0.8098], ["O", 0.1732, 0.1437, 0.913], ["O", 0.5033, 0.8786, 0.6697], ["O", 0.2135, 0.8509, 0.6231], ["Al", 0.7931, 0.7558, 0.8225], ["O", 0.1612, 0.8098, 0.9608], ["O", 0.7579, 0.2193, 0.8659], ["Al", 0.822, 0.4009, 0.6916], ["O", 0.43, 0.7242, 0.8268], ["Ba", 0.3269, 0.7839, 0.8722], ["N", 0.516, 0.0263, 0.6226], ["O", 0.6692, 0.6202, 0.9093], ["Al", 0.4735, 0.6225, 0.6374], ["O", 0.6413, 0.214, 0.8147], ["O", 0.3195, 0.181, 0.8623], ["O", 0.0034, 0.9694, 0.8672], ["O", 0.334, 0.2005, 0.9626], ["O", 0.0177, 0.238, 0.8781], ["O", 0.4319, 0.6116, 0.674], ["N", 0.0486, 0.7465, 0.7082], ["Al", 0.0978, 0.471, 0.943], ["Al", 0.8706, 0.6586, 0.6915], ["Al", 0.8413, 0.0079, 0.9476], ["N", 0.4653, 0.4647, 0.6221], ["Al", 0.5987, 0.43, 0.729], ["O", 0.9215, 0.3442, 0.9178], ["Al", 0.3531, 0.0247, 0.6374], ["O", 0.0271, 0.5603, 0.6192], ["O", 0.216, 0.6829, 0.6718], ["O", 0.4735, 0.2303, 0.7191], ["Al", 0.3161, 0.795, 0.9484], ["Al", 0.6793, 0.1867, 0.6421], ["O", 0.2206, 0.348, 0.7101], ["N", 0.6441, 0.7971, 0.6264], ["Al", 0.0189, 0.5876, 0.8435], ["O", 0.0898, 0.1775, 0.8051], ["Al", 0.3987, 0.7436, 0.6936], ["Al", 0.3109, 0.7545, 0.8078], ["Al", 0.3208, 0.368, 0.7406], ["Al", 0.4226, 0.1932, 0.7548], ["Al", 0.8627, 0.5358, 0.6311], ["Al", 0.6871, 0.6627, 0.9436], ["O", 0.7147, 0.8326, 0.9589], ["O", 0.5312, 0.2038, 0.6588], ["O", 0.3161, 0.4333, 0.8633], ["O", 0.5897, 0.4065, 0.8556], ["Al", 0.3364, 0.5022, 0.9453], ["Al", 0.7882, 0.2761, 0.9467], ["Al", 0.5175, 0.8687, 0.6343], ["Al", 0.9527, 0.7991, 0.8774], ["O", 0.811, 0.1377, 0.9639]]}, "definitions": "The barrier for holes is the channel's valence edge less the insulator's, and that for electrons is the insulator's conduction edge less the channel's. By our own rule, the glass's valence edge passes over one filled level for every 20 anions, which in oxides usually puts it 0.2 to 0.7 eV under the highest, and with nitrogen can put it further. Its conduction edge passes over up to as many empty levels that are spread over fewer than ten atoms.", "run_times": ["r²SCAN and HSE06 on the channel's crystal (4 atoms): 11 s on 16 vCPUs (Intel Xeon).", "melt, quench and vibrations of the glass with PET-MAD, 6 runs (123 atoms): 1,304 to 2,643 s each on 4 vCPUs (AMD EPYC, Intel Xeon).", "r²SCAN relaxation of the glass in the DFT code, 6 runs (123 atoms): 203 to 426 s each on 16 vCPUs (AMD EPYC, Intel Xeon).", "levels of the glass in the DFT code, once with HSE06 and twice with dielectric-dependent PBE0, 6 runs (123 atoms): 145 to 244 s each on 16 vCPUs (AMD EPYC).", "melt and quench of the insulator on the channel with PET-MAD, 10 runs (308 atoms): 879 to 1,975 s each on 16 vCPUs (AMD EPYC, Intel Xeon).", "r²SCAN relaxation of the stack in the DFT code, 10 runs (398 atoms): 389 to 859 s each on 16 vCPUs (AMD EPYC, Intel Xeon)."]}